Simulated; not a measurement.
{"formula": "Sc2Rh", "space_group": "Fddd", "property": "plasma frequency and Fermi velocity", "method": {"name": "r²SCAN", "program": "The DFT code and BoltzTraP2 26.3.1", "known_error": "In our tests on 28 metals, its plasma frequencies missed the measured ones by 13% in the median and were mostly too high, most of all in the magnets Fe and FeSn, at 1.7 and 2.6 times the measured."}, "notes": ["BoltzTraP2 interpolated the bands from 1066 irreducible k-points. The sums over the Fermi surface are at 300 K, without spin–orbit coupling. The plasma frequency is Drude's, unscreened. All electrons are taken to have one mean free path λ, which isn't calculated. Correlations that make electrons heavier are left out.", "These are the figures of the magnetic order that is given, and can change much with that order."], "caution": "The crystal's structure or ground state is in some doubt; see the notes after the results.", "structure": {"origin_choice": 2, "cell": {"a": 5.179, "b": 10.278, "c": 18.044}, "sites": [["Sc", "16f", 0.125, 0.2817, 0.125], ["Sc", "16g", 0.125, 0.125, 0.5356], ["Rh", "16g", 0.125, 0.125, 0.2485]], "relaxed_in": "r²SCAN", "starting_structure": "a calculated one, made by putting other elements into a structure from the Materials Project or the Crystallography Open Database and relaxing it with the learned potential PET-OMat"}, "values": {"plasma_frequency_eV": 2.64, "rms_fermi_velocity_1e5_m_per_s": 2.74, "resistivity_times_mean_free_path_1e-16_ohm_m2": 20.5, "lowest_plasma_frequency_eV": 2.22, "highest_plasma_frequency_eV": 3.02, "resistivity_times_mean_free_path_along_best_axis_1e-16_ohm_m2": 16.4, "resistivity_times_mean_free_path_along_worst_axis_1e-16_ohm_m2": 29.3, "spin_polarisation_of_current_percent": -26}, "ground_state": {"method": "r²SCAN", "program": "dft", "energy_above_hull_meV_per_atom": 42, "magnetic_order": "ferromagnetic", "kind_of_order_is_decided_in_this_method": false}, "notes_on_the_results": {"notes": ["The plasma frequency is 3.02 eV along c, 2.63 along a and 2.22 along b, with a root mean square of 2.64.", "The resistivity times λ is 16.4 × 10⁻¹⁶ Ω m² along c, 19.6 along a and 29.3 along b, with a harmonic mean of 20.5.", "The mean plasma frequency is 1.61 eV for the majority spin and 2.10 eV for the minority spin, which add in squares. In these sums the two spins have 0.32 and 0.40 states per eV and atom, with root-mean-square velocities of 2.49 and 2.92 × 10⁵ m/s. With one relaxation time, the current's spin polarisation is 26%, in favour of the minority spin.", "The remaining notes are on the crystal's structure and ground state.", "Another structure of this formula, one built by analogy with a form of Sc₂Ir, in space group Fd-3m, lies 15 meV per atom below the crystal.", "The magnetic order is undecided, since the lowest states are too close to rank with confidence. DFT often gives a metal weak moments that the real one lacks, so this one's may not be real."]}, "run_times": {"this_property": ["r²SCAN single point with band energies, 8 runs (12 atoms, 480 k-points, spin-polarised): from 50 s (bands at 70 k-points) to 1.8 min (bands at 320 k-points) on 16 vCPUs, summing to 9.7 min.", "BoltzTraP2, band interpolation and Boltzmann transport, 4 runs (12 atoms): from 5 s (19 bands, 70 irreducible k-points) to 10 s (20 bands, 1,066 irreducible k-points) on 4 vCPUs (Intel Xeon), summing to 27 s.", "Together these used 2.6 vCPU-hours."]}}